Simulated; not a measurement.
{"formula": "KPaP2", "space_group": "R-3m", "property": "relaxed structure and formation energy", "method": {"name": "r²SCAN+rVV10", "program": "dft", "known_error": "On compounds of Pa to Cm in our tests, with or without rVV10, it missed over 50 measured formation enthalpies by 0.07 to 0.08 eV per atom and 147 volumes by 2.2% on average. Its competing phases and elements may have used any of our builds. Put on one zero, their energies agreed within 0.13 meV per atom in nine of ten, but about one magnetic run in fifty ended in another state."}, "notes": ["A learned potential took the relaxation's first steps, and DFT finished it. No distortion of lower symmetry was looked for, except any that an order of spins or orbitals brings, so the crystal may be unstable against one.", "The values with spin–orbit coupling rest on a further run, with no atom moved. All the others leave it out. With Pa to Cm we haven't tested the coupling's effect on the formation energy against measurement, and it can differ much between functionals and between programs.", "The hull is built from a list of measured and predicted phases of these elements, in the same method. Most of those were relaxed by a learned potential and then loosely by DFT, which in a few left the potential's cell as it was.", "In our tests the cohesive energies of Th to Cm missed by up to 1 eV per atom.", "Our list of phases has no other structure of this formula, so none was compared.", "Few compounds of Pa have been made, so a missing competing phase is likelier than usual.", "Protactinium has no stable isotope, so this crystal is radioactive.", "The gap in r²SCAN+rVV10 is typically 20 to 30% too narrow, by our tests."], "values": {"formation_energy_eV_per_atom": -1.041, "energy_above_hull_meV_per_atom": 0, "cohesive_energy_eV_per_atom": 4.76, "band_gap_eV": 1.44, "gap_is_direct": false, "least_direct_gap_eV": 1.52, "density_g_per_cm3": 5.02, "volume_Å3_per_atom": 27.44, "magnetic_order": "none", "formation_energy_with_spin_orbit_eV_per_atom": -1.059, "band_gap_with_spin_orbit_eV": 1.36, "least_direct_gap_with_spin_orbit_eV": 1.43, "dimensions_of_bonding": 3, "is_polar": false, "nearest_neighbours_Å": {"Pa–P": 2.76, "K–P": 3.32}, "neighbours": {"K": "6 P at 3.32 Å [KP₆ octahedron, angles 77 to 103°]", "Pa": "6 P at 2.76 Å [PaP₆ octahedron, angles 82 to 98°]", "P": "3 Pa at 2.76 Å and 3 K at 3.32 Å"}, "lowest_mixture_of_other_formulas": [{"formula": "K5P4", "space_group": "C2/m", "share_of_atoms": 0.45, "formation_energy_eV_per_atom": -0.547, "structure_is_by_analogy": true}, {"formula": "Pa3P4", "space_group": "I-43d", "share_of_atoms": 0.35, "formation_energy_eV_per_atom": -1.364, "structure_is_from": "the Materials Project"}, {"formula": "PaP", "space_group": "Fm-3m", "share_of_atoms": 0.2, "formation_energy_eV_per_atom": -1.448, "structure_is_by_analogy": true}], "energy_above_that_mixture_meV_per_atom": -28}, "structure": {"cell": {"a": 4.153, "c": 22.04}, "sites": [["K", "3a", 0, 0, 0], ["Pa", "3b", 0, 0, 0.5], ["P", "6c", 0, 0, 0.2289]], "relaxed_in": "r²SCAN+rVV10", "before_relaxation": {"source": "a calculated one from the Alexandria database", "space_group": "R-3m", "cell": {"a": 4.179, "c": 22.243}, "sites": [["K", "3a", 0, 0, 0], ["Pa", "3b", 0, 0, 0.5], ["P", "6c", 0, 0, 0.2275]]}}, "notes_on_the_results": {"notes": ["Through its 6 P, Pa shares edges with 6 Pa. That count leaves out K.", "The formation energy is relative to bcc K, tetragonal Pa and black P (measured enthalpies usually start from red P or else from white P, which lies higher).", "The relaxed crystal is itself among the listed phases, one from Alexandria.", "No moments survive from a start with parallel spins.", "The band gap is indirect, from a point near k = (0.2, 0.2, 1.4) to a point near k = (0, 0.23, 1.47). The least direct gap lies at a point near k = (0.17, 0.18, 1.49). Here k is in the reciprocal axes of the conventional cell."]}, "run_times": {"relaxation_and_ground_state": ["The learned potential PET-MAD, first guess at the structure, which DFT may not use (4 atoms): 13 s on 4 vCPUs (AMD EPYC).", "r²SCAN+rVV10 single point, 3 runs (4 atoms): from 4 s (64 k-points) to 10 s (392 k-points) on 4 vCPUs (Intel Xeon), summing to 23 s.", "r²SCAN+rVV10 relaxation (4 atoms, 100 k-points, 6 steps): 10 s on 4 vCPUs (Intel Xeon).", "r²SCAN+rVV10 single point with band energies, 3 runs (4 atoms, 100 k-points): from 7 s (bands at 15 k-points) to 14 s (bands at 70 k-points) on 4 vCPUs (Intel Xeon), summing to 30 s.", "r²SCAN+rVV10+SOC single point with band energies (4 atoms, 64 k-points, bands at 12 k-points): 10 s on 4 vCPUs (Intel Xeon).", "Together these used 5.7 vCPU-minutes."]}}